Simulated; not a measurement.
{"formula": "La6Pd2Au", "space_group": "Immm", "property": "orbital make-up of the electronic states", "method": {"name": "r²SCAN, with Löwdin's projections of the states", "program": "our DFT code", "known_error": "In our tests on 61 crystals, our DFT code and VASP agreed within 0.05 eV on a centre and 1 point on a share nine times in ten, but another choice of orbitals often changes a share by 10 to 60% of itself, and typically moves a centre by 0.1 eV, or by 0.3 for an early metal's d and 0.7 for a metal's p."}, "notes": ["Our DFT code projects the states on free atoms' orbitals, made orthogonal by Löwdin's method, and our own script averages over energy, so counts and shares are approximate.", "A shell's centre is the mean energy of the middle 80% of its filled states, over all its element's atoms, and its marks are the means around their 10% and 90% points. Its count includes its share of the bonds, so a formally empty shell has one too.", "Energies are from the Fermi level, and states are counted down to −12 eV, or −17 for La 5d. A shell may have gaps between its marks, so its centre is a mean and needn't be a level. Weight in a distant band can pull a mark far out, and the centre too.", "Densities of states are of both spins, and are converged to about 5%, except beside narrow peaks and in dips. Those at the Fermi level are averaged over about 0.1 eV, so beside a steep edge they take in its tail.", "The rest of the states lies in shells that aren't named, such as most elements' outer s, or in no orbital, as between the atoms. Most metals' empty p shells aren't projected on, so their neighbours' counts and shares take in part of that weight.", "The d shell of La is wide enough to take in part of the neighbours' states, so its weight in the filled states and at the Fermi level can be too high.", "The f shell of La is empty in the free atom, so its count is mixed in from other states, and its weight in the filled states and at the Fermi level depends much on the projection.", "These states are calculated without spin–orbit coupling, which would split Au 5d."], "structure": {"cell": {"a": 9.784, "b": 10.404, "c": 10.602}, "sites": [["La", "8l", 0, 0.3134, 0.2387], ["La", "8m", 0.1988, 0, 0.1668], ["La", "8n", 0.2835, 0.3278, 0], ["Pd", "4g", 0, 0.1553, 0], ["Pd", "4i", 0, 0, 0.3658], ["Au", "2b", 0, 0.5, 0.5], ["Au", "2d", 0.5, 0, 0.5]], "relaxed_in": "r²SCAN", "starting_structure": "a calculated one from the Alexandria database"}, "values": {"filled_shells": {"La 5d": {"electrons_per_atom": 2.2, "centre_eV": -1.49, "lower_mark_eV": -4.1, "upper_mark_eV": -0.2}, "La 4f": {"electrons_per_atom": 0.1, "centre_eV": -1.64, "lower_mark_eV": -4.1, "upper_mark_eV": -0.2}, "Pd 4d": {"electrons_per_atom": 9.2, "centre_eV": -3.62, "lower_mark_eV": -4.2, "upper_mark_eV": -3.0}, "Au 5d": {"electrons_per_atom": 9.5, "centre_eV": -4.69, "lower_mark_eV": -5.0, "upper_mark_eV": -4.2}}, "states_at_the_fermi_level_per_eV_per_atom": 0.93, "mean_states_per_eV_per_atom_in_ranges_from_the_fermi_level": {"−1.5 to 0 eV": 0.85, "−0.3 to 0 eV": 0.8, "0 to 0.3 eV": 1.05, "0 to 1.5 eV": 1.65}, "shares_at_the_fermi_level_percent": {"La 5d": 72, "La 4f": 8, "Pd 4d": 3, "Au 5d": 1, "the rest": 16}, "states_at_the_fermi_level_per_eV_per_atom_of_its_element": {"La 5d": 1.01, "La 4f": 0.11, "Pd 4d": 0.11, "Au 5d": 0.11}}, "ground_state": {"method": "r²SCAN", "program": "our DFT code", "energy_above_hull_meV_per_atom": 45, "magnetic_order": "none"}, "notes_on_the_results": {"notes": ["Within 1.5 eV of the Fermi level the density of states, per eV and atom and averaged over about 0.1 eV, is highest (2.49) at the upper end of that range. Within 1.5 eV of the Fermi level it is lowest (0.69) at the lower end of that range."]}, "run_times": {"this_property": ["Our DFT code, r²SCAN single point with density of states (18 atoms, 5×5×5 k-mesh, 9×9×9 k-mesh for the density of states): 2.9 min on 16 vCPUs (Intel Xeon)."]}}